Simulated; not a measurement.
{"material": "amorphous Si₈₈Mg₁₂ oxynitride with 77% N", "family": "silicate glasses and oxynitrides", "design": {"base": "Si", "second": "Mg", "second_percent": 12, "third": null, "third_percent": 0, "fourth": null, "fourth_percent": 0, "nitrogen": 77}, "nominal_atomic_percent": {"Mg": 5.09, "N": 44.34, "O": 13.24, "Si": 37.33}, "method": "One cell of this glass, which learned potentials quenched from the melt and DFT then relaxed. One cell's values scatter about the glass's. Springs kept the hot anions from pairing. So fast a quench leaves more disorder than a real glass has, and the composition may really crystallise or unmix. VASP then calculated the cells in r²SCAN+rVV10 at one k-point, without spin. A cell counts as relaxed if no force is over 0.15 eV/Å. A learned potential proposes how the ions follow a strain or a field, and directions in which it slides are pinned. That can leave one cell's modulus a fifth too high. The moduli are Voigt's averages, an upper bound. Neighbours are counted within 1.32 times the cation's usual distance to its three nearest anions, and their means are over the cations. The mean bond length averages each kind of bond's median. The formation energy is from the elements' crystals and molecules, whose runs had their own cutoff and k-meshes, with no correction. The electrons' responses are plain r²SCAN's. The spectrum is of independent electrons on a finer mesh, with the empty bands raised by HSE06's shift. Tauc's line is fitted where α is 30,000 to 200,000 per cm, and no gap is given where it ends well below the cells' lowest transitions. The index is at 633 nm, from ε∞ in a finite field, with that spectrum's dispersion.", "check_against_measurements": {"summary": "Against measurements on dense films and bulk glasses of oxides and oxynitrides, this method's mean error, and its root-mean-square error in a change, were: density 1% low and 5% (45 cases); Young's modulus 18% low and 21% (29 cases); index 1% high and 3% (34 cases); dielectric constant κ 3% low and 37% (76 cases); Tauc gap 13% low and 23% (31 cases, and 1 with no value). Over amorphous materials of all sorts, they were 1% high and 2% for 50 bond lengths, and 1% high and 13% for 53 coordination numbers. No formation energy or thermal conductivity was compared.", "properties": {"density": {"bar": "met", "least_change_taken_as_resolved": "12%"}, "Young's modulus": {"bar": "missed, with an error in a change of 21% (23% among films), against a bar of 11% and 64% for predicting no change", "least_change_taken_as_resolved": "26%"}, "refractive index": {"bar": "missed, with an error in a change of 4.1% among films, against a bar of 3.5% and 19% for predicting no change", "least_change_taken_as_resolved": "7%"}, "dielectric constant κ": {"bar": "missed, with an error in a change of 37% (45% among films), against a bar of 15% and 90% for predicting no change", "least_change_taken_as_resolved": "45%"}, "Tauc gap": {"bar": "missed, with an error in a change of 23%, against a bar of 9% and 39% for predicting no change", "least_change_taken_as_resolved": "26%"}, "mean bond length": {"bar": "missed, with an error in a change of 2.7% among films, against a bar of 2% and 22% for predicting no change", "least_change_taken_as_resolved": "4%"}, "mean coordination number": {"bar": "missed, with an error in a change of 13% (15% among films), against a bar of 10% and 69% for predicting no change", "least_change_taken_as_resolved": "17%"}}}, "atoms_in_the_cell": {"Mg": 5, "N": 44, "O": 13, "Si": 37}, "density_g_per_cm3": 2.926, "youngs_modulus_gpa": 202.244, "mean_coordination": 4.119, "mean_bond_length_angstrom": 1.776, "formation_energy_ev_per_atom": -1.457, "static_dielectric_constant": 8.168, "refractive_index": 1.919, "tauc_gap_ev": 4.654, "bulk_modulus_gpa": 135.944, "shear_modulus_gpa": 80.765, "electronic_dielectric_constant": 3.588, "hse06_gap_between_levels_at_gamma_ev": 4.066, "failures": [], "structure_from_the_learned_potential": {"cubic_cell_side_angstrom": 10.412, "positions_angstrom": {"Mg": [[3.615, 7.741, 2.671], [6.725, 6.6, 7.892], [8.079, 7.667, 10.19], [7.344, 3.583, 9.393], [7.29, 1.586, 6.837]], "N": [[7.933, 2.928, 3.145], [1.974, 4.194, 5.321], [0.972, 8.29, 7.918], [5.642, 1.303, 4.123], [3.188, 10.034, 2.849], [5.758, 0.504, 7.836], [8.69, 1.166, 5.356], [0.063, 5.723, 6.705], [9.186, 5.656, 3.039], [4.828, 6.075, 9.035], [9.532, 0.626, 0.049], [4.274, 8.493, 0.865], [7.661, 6.219, 5.533], [0.814, 10.276, 4.685], [10.395, 0.572, 7.525], [8.129, 4.556, 0.604], [6.695, 5.348, 2.999], [8.389, 9.743, 8.294], [2.305, 3.761, 2.602], [10.239, 8.252, 3.098], [7.726, 8.07, 3.874], [4.187, 10.067, 5.765], [4.086, 2.457, 6.508], [10.407, 4.762, 9.234], [1.158, 1.248, 1.949], [6.787, 1.218, 1.176], [2.954, 3.851, 8.634], [5.371, 3.312, 9.785], [7.904, 4.824, 7.826], [1.122, 2.04, 9.575], [8.89, 7.175, 8.399], [9.509, 8.774, 5.946], [5.395, 3.108, 2.038], [9.223, 3.808, 5.498], [4.481, 3.956, 4.364], [1.749, 6.54, 2.385], [3.574, 8.268, 8.59], [6.717, 8.78, 6.422], [8.055, 8.908, 1.202], [1.942, 9.88, 10.388], [2.655, 5.88, 7.152], [1.124, 3.092, 7.274], [6.302, 8.256, 9.163], [2.683, 0.407, 7.87]], "O": [[8.229, 2.066, 8.497], [8.731, 0.215, 2.755], [0.105, 2.655, 3.72], [5.04, 8.66, 4.052], [10.005, 6.525, 0.767], [0.173, 3.816, 1.221], [2.66, 1.765, 4.204], [1.505, 7.583, 5.294], [4.152, 0.99, 0.583], [4.176, 5.742, 2.489], [6.657, 3.355, 5.88], [3.101, 4.964, 0.379], [4.775, 7.188, 6.418]], "Si": [[8.204, 0.192, 1.135], [5.332, 2.144, 0.582], [9.027, 2.502, 4.387], [1.274, 3.644, 8.988], [1.345, 6.872, 6.799], [7.931, 8.014, 5.554], [2.675, 5.268, 1.902], [5.139, 8.63, 5.732], [3.873, 6.799, 7.764], [5.22, 2.731, 5.246], [0.398, 4.174, 6.003], [9.136, 0.783, 8.781], [8.03, 4.481, 2.294], [2.805, 3.89, 6.91], [9.939, 0.221, 5.851], [1.363, 1.463, 7.947], [9.434, 5.614, 8.064], [0.433, 8.598, 4.645], [8.663, 8.953, 2.75], [1.827, 0.583, 3.424], [7.846, 4.581, 6.163], [6.54, 2.005, 2.727], [4.215, 0.776, 7.129], [0.838, 0.789, 0.333], [9.742, 4.931, 0.369], [4.492, 10.331, 4.084], [0.885, 2.899, 2.317], [2.231, 9.292, 8.704], [6.671, 9.502, 8.062], [4.778, 7.884, 9.799], [3.441, 9.969, 0.993], [0.086, 6.696, 2.368], [5.215, 4.551, 2.921], [9.647, 8.568, 7.802], [7.787, 6.353, 3.8], [2.848, 3.412, 4.145], [4.183, 4.506, 9.618]]}}, "structure_relaxed_by_dft": {"cubic_cell_side_angstrom": 10.405, "positions_angstrom": {"Mg": [[3.63, 7.732, 2.672], [6.728, 6.591, 7.914], [8.101, 7.659, 10.191], [7.341, 3.581, 9.385], [7.277, 1.572, 6.837]], "N": [[7.919, 2.929, 3.149], [1.968, 4.181, 5.313], [0.974, 8.278, 7.909], [5.631, 1.304, 4.121], [3.176, 10.022, 2.846], [5.745, 0.496, 7.846], [8.676, 1.165, 5.359], [0.067, 5.724, 6.695], [9.169, 5.663, 3.035], [4.834, 6.066, 9.028], [9.521, 0.633, 0.051], [4.284, 8.488, 0.87], [7.642, 6.212, 5.531], [0.812, 10.269, 4.689], [10.387, 0.566, 7.525], [8.124, 4.549, 0.6], [6.686, 5.346, 2.995], [8.388, 9.741, 8.285], [2.314, 3.754, 2.589], [10.228, 8.253, 3.096], [7.721, 8.073, 3.877], [4.189, 10.061, 5.764], [4.079, 2.458, 6.504], [10.403, 4.759, 9.227], [1.159, 1.247, 1.944], [6.78, 1.22, 1.17], [2.957, 3.852, 8.624], [5.368, 3.307, 9.773], [7.903, 4.824, 7.824], [1.122, 2.037, 9.569], [8.88, 7.174, 8.386], [9.504, 8.768, 5.941], [5.403, 3.115, 2.031], [9.213, 3.806, 5.498], [4.481, 3.953, 4.362], [1.742, 6.541, 2.373], [3.573, 8.255, 8.588], [6.717, 8.794, 6.417], [8.043, 8.906, 1.204], [1.938, 9.866, 10.377], [2.664, 5.869, 7.137], [1.122, 3.088, 7.268], [6.308, 8.244, 9.167], [2.677, 0.4, 7.865]], "O": [[8.208, 2.064, 8.491], [8.725, 0.226, 2.754], [0.101, 2.656, 3.715], [5.039, 8.655, 4.039], [9.985, 6.528, 0.764], [0.178, 3.825, 1.225], [2.658, 1.761, 4.2], [1.51, 7.575, 5.283], [4.144, 0.989, 0.594], [4.166, 5.744, 2.49], [6.655, 3.349, 5.878], [3.096, 4.962, 0.373], [4.779, 7.188, 6.408]], "Si": [[8.193, 0.196, 1.131], [5.328, 2.144, 0.58], [9.015, 2.499, 4.386], [1.282, 3.641, 8.986], [1.352, 6.865, 6.79], [7.923, 8.006, 5.558], [2.668, 5.267, 1.894], [5.146, 8.628, 5.722], [3.876, 6.79, 7.754], [5.215, 2.728, 5.243], [0.396, 4.173, 5.993], [9.13, 0.791, 8.776], [8.019, 4.477, 2.289], [2.803, 3.874, 6.901], [9.926, 0.221, 5.85], [1.361, 1.459, 7.941], [9.433, 5.615, 8.055], [0.435, 8.592, 4.642], [8.654, 8.955, 2.749], [1.817, 0.581, 3.42], [7.836, 4.578, 6.165], [6.536, 1.998, 2.726], [4.209, 0.775, 7.133], [0.837, 0.786, 0.331], [9.736, 4.926, 0.364], [4.48, 10.324, 4.08], [0.888, 2.896, 2.313], [2.229, 9.275, 8.696], [6.67, 9.491, 8.07], [4.782, 7.877, 9.792], [3.437, 9.955, 0.992], [0.079, 6.696, 2.366], [5.206, 4.552, 2.921], [9.642, 8.564, 7.795], [7.771, 6.357, 3.8], [2.848, 3.411, 4.138], [4.184, 4.5, 9.607]]}}, "run_times": ["melt and quench on the learned potential PET-MAD-S 1.6 (with VASP's single points, to correct its pressure), 6 runs (99 atoms): 6,623 to 7,190 s each on 4 vCPUs (AMD EPYC).", "r²SCAN+rVV10 relaxation in VASP, 6 runs (99 atoms): 266 to 1,643 s each on 16 vCPUs (AMD EPYC, Intel Xeon).", "r²SCAN response to a field in VASP, 4 runs (99 atoms): 494 to 796 s each on 16 vCPUs (AMD EPYC, Intel Xeon).", "r²SCAN+rVV10 force constants in VASP, 4 runs (99 atoms): 451 to 602 s each on 16 vCPUs (AMD EPYC, Intel Xeon).", "r²SCAN+rVV10 elastic constants in VASP, 6 runs (99 atoms): 634 to 1,501 s each on 16 vCPUs (AMD EPYC).", "HSE06 levels in VASP, 4 runs (99 atoms): 70 to 206 s each on 16 vCPUs (AMD EPYC, Intel Xeon).", "r²SCAN optical spectrum in VASP, 4 runs (99 atoms): 456 to 624 s each on 16 vCPUs (AMD EPYC)."]}